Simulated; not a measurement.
{"formula": "Y2Mg5", "space_group": "Ibam", "property": "orbital make-up of the electronic states", "method": {"name": "r²SCAN, with Löwdin's projections of the states", "program": "our DFT code", "known_error": "In our tests on 61 crystals, our DFT code and VASP agreed within 0.05 eV on a centre and 1 point on a share nine times in ten, but another choice of orbitals often changes a share by 10 to 60% of itself, and typically moves a centre by 0.1 eV, or by 0.3 for an early metal's d and 0.7 for a metal's p."}, "notes": ["Our DFT code projects the states on free atoms' orbitals, made orthogonal by Löwdin's method, and our own script averages over energy, so counts and shares are approximate.", "A shell's centre is the mean energy of the middle 80% of its filled states, over all its element's atoms, and its marks are the means around their 10% and 90% points. Its count includes its share of the bonds, so a formally empty shell has one too.", "Energies are from the Fermi level, and states are counted down to −17 eV. A shell may have gaps between its marks, so its centre is a mean and needn't be a level. Weight in a distant band can pull a mark far out, and the centre too.", "Densities of states are of both spins, and are converged to about 5%, except beside narrow peaks and in dips. Those at the Fermi level are averaged over about 0.1 eV, so beside a steep edge they take in its tail.", "The d shell of Y is wide enough to take in part of the neighbours' states, so its weight in the filled states and at the Fermi level can be too high."], "caution": "Some of these results are doubtful; see the notes after them.", "values": {"filled_shells": {"Y 4d": {"electrons_per_atom": 2.4, "centre_eV": -1.05, "lower_mark_eV": -3.0, "upper_mark_eV": -0.1}}, "states_at_the_fermi_level_per_eV_per_atom": 0.85, "mean_states_per_eV_per_atom_in_ranges_from_the_fermi_level": {"−1.5 to 0 eV": 0.65, "−0.3 to 0 eV": 0.95, "0 to 0.3 eV": 0.82, "0 to 1.5 eV": 0.69}, "shares_at_the_fermi_level_percent": {"Y 4d": 60, "the rest": 40}, "states_at_the_fermi_level_per_eV_per_atom_of_its_element": {"Y 4d": 1.8}}, "structure": {"cell": {"a": 8.494, "b": 13.69, "c": 6.311}, "sites": [["Y", "8j", 0.1581, 0.4122, 0], ["Mg", "4a", 0, 0, 0.25], ["Mg", "8g", 0, 0.2183, 0.25], ["Mg", "8j", 0.2269, 0.6478, 0]], "relaxed_in": "r²SCAN", "starting_structure": "a calculated one from the Alexandria database"}, "ground_state": {"method": "r²SCAN", "program": "our DFT code", "energy_above_hull_meV_per_atom": 86, "magnetic_order": "none"}, "notes_on_the_results": {"notes": ["Within 1.5 eV of the Fermi level the density of states, per eV and atom and averaged over about 0.1 eV, is highest (0.99) at −0.20 eV. It stays above half of that from −1.03 to +0.97 eV. Within 1.5 eV of the Fermi level it is lowest (0.43) at the lower end of that range.", "The rest of the states lies in shells that aren't named, such as most elements' outer s, or in no orbital, as between the atoms. At the Fermi level it is so large that the named shells are a poor description. Most metals' empty p shells aren't projected on, so their neighbours' counts and shares take in part of that weight."]}, "run_times": {"this_property": ["Our DFT code, r²SCAN single point with density of states (14 atoms, 6×6×6 k-mesh, 12×12×12 k-mesh for the density of states): 59 s on 16 vCPUs (Intel Xeon)."]}}